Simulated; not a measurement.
{"formula": "Cs3In2F9", "space_group": "P-3m1", "property": "Bader charges", "method": {"name": "r²SCAN, with Bader's analysis of the density", "program": "our DFT code", "known_error": "In our tests on over 100 crystals, our DFT code's and VASP's mean charges of an element differed by 0.01 e in the median, and by about 0.3 e at most, in perchlorates, where our DFT code's match a calculation with all the electrons."}, "notes": ["A Bader charge is not an oxidation state: in a salt it's usually smaller, and in an alloy it also counts how the atoms share the space.", "Our own script averages the atoms' charges, and gives any maximum of the density on a bond between two like atoms of a non-metal or metalloid to those atoms.", "The remaining notes are on the crystal's structure and ground state.", "The gap of a halide in r²SCAN is typically 25 to 35% too narrow, by our tests."], "structure": {"cell": {"a": 6.269, "c": 8.119}, "sites": [["Cs", "1a", 0, 0, 0], ["Cs", "2d", "1/3", "2/3", 0.3736], ["In", "2d", "1/3", "2/3", 0.8499], ["F", "3e", 0.5, 0, 0], ["F", "6i", 0.1783, 0.8217, 0.7117]], "relaxed_in": "r²SCAN", "starting_structure": "a calculated one, made by putting other elements into a structure from the Materials Project or the Crystallography Open Database and relaxing it with the learned potential PET-OMat"}, "values": {"mean_charges_e": {"Cs": 0.93, "In": 2.16, "F": -0.79}, "mean_basin_volumes_Å3": {"Cs": 33.7, "In": 11.3, "F": 16.2}}, "ground_state": {"method": "r²SCAN", "program": "our DFT code", "energy_above_hull_meV_per_atom": 48, "magnetic_order": "none"}, "notes_on_the_results": {"notes": ["The basins leave out 3% of the cell, where the density is under 0.001 electrons per bohr³."]}, "run_times": {"this_property": ["Our DFT code, r²SCAN single point with Bader charges (14 atoms, 144 k-points): 16 s on 4 vCPUs (Intel Xeon)."]}}